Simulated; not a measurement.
{"formula": "Ca2Sb2O7", "space_group": "Fd-3m", "property": "large polarons", "method": {"name": "r²SCAN, by Fröhlich's model and Feynman's solution of it, from the band masses, the Born charges and the vibrations at Γ", "program": "dft", "known_error": "In our tests on six simple semiconductors and halides, the electrons' coupling lay within 20% of the value that follows from measurements in five (listed by Devreese, arXiv:cond-mat/0004497) and was half of it in CuCl (whose measured phonon we took from memory), and holes, edges of d or f bands and compounds of Pb, Bi or Po weren't tested."}, "notes": ["Spin–orbit coupling is left out. Where an edge is made of the levels of Sb, other than s levels, it can change that carrier's mass severalfold, and the other values change with the mass.", "Masses are in electron masses, at the polar phonons' energy from each band edge, and α is the Fröhlich coupling. The model leaves out short-range forces, which can trap a carrier whatever its α."], "caution": "Some of these results are doubtful; see the notes after them.", "values": {"electron_frohlich_coupling": 1.31, "electron_polaron_binding_meV": 93, "electron_polaron_mass_m_e": 0.37, "hole_frohlich_coupling": 4.02, "hole_polaron_binding_meV": 298, "hole_polaron_mass_m_e": 8.2, "mean_longitudinal_polar_phonon_meV": 70}, "structure": {"origin_choice": 2, "cell": {"a": 10.344}, "sites": [["Ca", "16c", 0, 0, 0], ["Sb", "16d", 0.5, 0.5, 0.5], ["O", "8a", 0.125, 0.125, 0.125], ["O", "48f", 0.4271, 0.125, 0.125]], "relaxed_in": "r²SCAN", "starting_structure": "a calculated one from the Materials Project"}, "ground_state": {"method": "r²SCAN", "program": "dft", "energy_above_hull_meV_per_atom": 27, "magnetic_order": "none"}, "notes_on_the_results": {"notes": ["ε∞ is 3.92 and ε₀ is 11.9, and 1/ε∞ − 1/ε₀, as a mean over directions, is 0.171. The longitudinal polar modes that screen most lie between 35 and 97 meV.", "Electrons, at Γ: the conductivity mass is 0.29, and α uses ⟨√m⟩² = 0.29. Summed over the polar modes, α is 1.31, and with a mean phonon of 70 meV the length √(ħ/2mω) is 13.6 Å. The polaron is bound by 93.3 meV, and its mass is 0.37.", "Holes, at Γ: the conductivity mass is 3.1, and α uses ⟨√m⟩² = 2.7, over 3 bands. Summed over the polar modes, α is 4.02, and with a mean phonon of 70 meV the length √(ħ/2mω) is 4.5 Å. The polaron is bound by 298 meV, and its mass is 8.2. The bands' mixing, which is left out, would make the polaron heavier. By direction and band, the masses run from about 0.83 to 6.3 or more, so one mass stands for them only roughly. So heavy a carrier, with so short a length, may really be a small polaron, which this model doesn't describe.", "With so narrow a calculated gap, ε∞ and a light band's mass can be far off, and the polarons' values with them.", "The remaining notes are on the crystal's structure and ground state.", "The crystal lies 27 meV per atom above another structure of this formula, one from the Materials Project in space group Imma.", "At its size, the gap in r²SCAN is typically 20 to 40% too narrow, by our tests, and can be under half the real one."]}, "run_times": {"this_property": ["r²SCAN DFPT Γ-point phonons, permittivity and Born charges with their ground state (22 atoms, 5×5×5 k-mesh, 7×7×7 k-mesh for the density and further k-points of its own for the field's response): 2.2 min on 16 vCPUs (AMD EPYC).", "r²SCAN single point with band energies (22 atoms, 5×5×5 k-mesh, bands at 49 k-points): 15 s on 16 vCPUs (AMD EPYC).", "Together these used 39 vCPU-minutes."]}}